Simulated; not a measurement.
{"formula": "Tl2Cr2SnSe6", "space_group": "C2/m", "property": "magnetic ordering temperature, exchange couplings and magnons", "method": {"name": "r²SCAN+rVV10 fit to collinear orders' energies, with a classical Monte Carlo", "program": "The DFT code and UppASD 6.0.2", "known_error": "On insulators in our tests, it came within a quarter of the measured ordering temperature for 8 of 17, and was mostly too high."}, "notes": ["These values belong to the calculated collinear order, which may well not be the real one, and another order would have others.", "The couplings are from the energies of collinear orders, with the relaxed crystal held. 15 runs were made, in cells of up to 22 atoms. The k-meshes have 36 to 80 points.", "The Curie–Weiss temperature is much rougher than an ordering temperature, and can have the wrong sign where couplings compete.", "A coupling's neighbours are the number of such pairs that an atom of its first site has, on average.", "With the same couplings, quantum spins S would have mean-field and Curie–Weiss temperatures (S + 1)/S times as large as these classical ones.", "For Cr, Mn, Fe and Ni, r²SCAN's couplings are about 1.2 to 2.2 times too strong (judging by Alaei et al., arXiv:2504.15764). Classical spins order too low, which partly hides that in the temperature.", "The values leave out spin–orbit coupling.", "The remaining notes are on the crystal's structure and ground state.", "Without a U, the gap in r²SCAN+rVV10 of a compound with moments on an open d shell can be several times too narrow.", "r²SCAN+rVV10 can choose the wrong magnetic order, or give one to a crystal that really has none."], "caution": "Some of these results are doubtful; see the notes after them.", "structure": {"cell": {"a": 6.512, "b": 11.339, "c": 7.935, "beta": 105.11}, "sites": [["Tl", "4g", 0, 0.1598, 0], ["Cr", "4h", 0, 0.332, 0.5], ["Sn", "2c", 0, 0, 0.5], ["Se", "4i", 0.2945, 0, 0.3148], ["Se", "8j", 0.2357, 0.1739, 0.6876]], "relaxed_in": "r²SCAN+rVV10", "starting_structure": "a calculated one from the Alexandria database"}, "values": {"neel_temperature_K": null, "mean_field_temperature_K": null, "curie_weiss_temperature_K": 57, "model_keeps_the_order": null, "magnon_bandwidth_meV": null, "mean_spins_with_what_they_induce_μB": {"Cr": 3.0}, "chief_couplings": [{"pair": "Cr–Cr", "distance_Å": 3.75, "neighbours": 2, "spins": "half opposed", "J_meV": 13.0}, {"pair": "Cr–Cr", "distance_Å": 3.81, "neighbours": 1, "spins": "parallel", "J_meV": 17.2}, {"pair": "Cr–Cr", "distance_Å": 6.51, "neighbours": 2, "spins": "opposed", "J_meV": -3.2}, {"pair": "Cr–Cr", "distance_Å": 6.54, "neighbours": 4, "spins": "half opposed", "J_meV": -4.1}, {"pair": "Cr–Cr", "distance_Å": 7.53, "neighbours": 1, "spins": "opposed", "J_meV": -5.7}]}, "ground_state": {"method": "r²SCAN+rVV10", "program": "dft", "energy_above_hull_meV_per_atom": 0, "magnetic_order": "antiferromagnetic"}, "notes_on_the_results": {"notes": ["They are fitted to E = −Σ J e·e over pairs of unit vectors, so a positive J favours parallel spins. There are 6 couplings, out to 7.9 Å, which take in those of longer bonds. Of the couplings, 1 is too small to tell from none, and taken as none. The fit has no separate term for one bond within that reach, at 7.54 Å, so its coupling is either missing or taken in by others. The fit misses the energies by 0.83 meV per spin, where those energies span 46 meV per spin. So large a misfit could hide weak couplings that matter, so the results are rough.", "All of one atom's couplings add up to: Cr +29.2 meV. In such a sum each counts as positive where it favours this order. In the model, parallel spins lie 7.2 meV per spin above this order, with the structure held.", "Cooled in UppASD, the model ends in a spiral or canted state, 0.49 meV per spin below this order. That gain is 3.2% of the cooled state's energy. In that state the Cr–Cr pairs at 3.75 Å that are opposed in this order have a mean cosine of +0.72, and the Cr–Cr pairs at 3.81 Å that are parallel in this order have a mean cosine of +0.24. The gain is under twice what the fit misses its own energies by, so it doesn't show which state is really lower.", "In a classical Monte Carlo (UppASD) the cooled state orders at 14 K, against 117 K in mean field. Since that state isn't the collinear order that was calculated, neither of its temperatures is given as a value. In one direction its order has next to no stiffness, since its layers or chains are hardly coupled or since couplings cancel, and a lone layer or chain of such spins never quite orders. So the Monte Carlo's figure is only an estimate: the temperature at which the order spreads across the finite sample that was simulated, or across one of its layers. Whether and where the real crystal orders would depend on its anisotropy and on quantum fluctuations, which are left out."]}, "run_times": {"this_property": ["r²SCAN+rVV10 single point, 15 runs (spin-polarised): from 12 s (22 atoms, 40 k-points) to 41 s (22 atoms, 45 k-points) on 16 vCPUs (Intel Xeon), summing to 5.5 min.", "UppASD, classical Heisenberg Monte Carlo temperature scan with the model's ground state (4 spins and 20 couplings per cell, supercells of some thousands of spins): 1.8 min on 16 vCPUs (AMD EPYC).", "Together these used 2.0 vCPU-hours."]}}